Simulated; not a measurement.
{"conductor": "Nb (bcc)", "grain_boundary": "asymmetric 40.5° boundary (5 -14 3)/(-5 -13 6) (Σ23)", "series": ["Asymmetric high-angle grain boundaries in Nb (bcc)", "The asymmetric 40.5° boundary (5 -14 3)/(-5 -13 6) (Σ23) in cubic conductors"], "method_of_the_energies": "Plane-wave PAW DFT in our DFT code, at 0 K, without vibrations or spin–orbit coupling. The periodic cell has 286 atoms, and two boundaries about 16 Å apart, which an inversion makes alike. r²SCAN relaxed its atoms (to 0.015 eV/Å, on a coarser mesh, and without the program's test for saddles) and its third vector. The energies are single points on a mesh of 12 k-points in the whole zone, in a single layer along the normal, with a Gaussian smearing of 0.15 eV extrapolated to none, and with the search for lower electronic states on. Those in PBEsol and RPBE are on r²SCAN's structures, scaled evenly to each method's own bulk volume. The plane waves fade out smoothly around 450 eV in r²SCAN, 450 eV in PBEsol and 450 eV in RPBE. The boundary's energy is the excess over the perfect crystal, on the same k-points in the plane, so that much of their error cancels.", "method_of_the_resistance": "Landauer transmission at zero bias between two semi-infinite perfect crystals, from plane-wave PAW DFT in our DFT code, in r²SCAN, PBEsol and LAK (the meta-GGA of Lebeda, Aschebrock and Kümmel), all on one structure. The junction's potential comes from a slab of 420 atoms, with about 15 Å or more of each crystal, k-points that span 38 Å or more, a Gaussian smearing of 0.1 eV and no search for lower electronic states. Each crystal's potential comes from a bulk run of its own. The plane waves fade out smoothly around 330 eV in r²SCAN, 300 eV in PBEsol and 570 eV in LAK. The conductance per area, G, is averaged over the electrons' energies at 300 K, with the atoms at rest, and is summed over 32 inequivalent k-points in r²SCAN, on a fixed mesh of 10×6. With G₁ and G₂ the perfect crystals' ballistic conductances, the specific resistance is 1/G − (1/G₁ + 1/G₂)/2, a formula that takes the arriving electrons' directions to be randomised. 1 fΩ m² is 10⁻¹⁵ Ω m². The junction is one boundary of the periodic cell, cut midway to the next on each side, and not relaxed again. The program's second, refined self-consistent run was left out.", "structure_found_by": "Learned potentials only proposed the structures. 2 independent searches, and one more from their best, made 1,568 trials on the learned NEP89 and PET-MAD-XS, many with annealing, that varied the grains' slide and the boundary's number of atoms. The learned PET-MAD ranked the best. r²SCAN relaxed 5 candidates, and this is the lowest that ended soundly, as the relaxation's mesh ranked them. No larger repeat was tried, and the search kept the boundary to a layer about 10 Å thick.", "tests": "These tests began from our usual meshes, which have a single layer of k-points along the normal. We tested one randomly drawn high-angle boundary in each of nine conductors, in r²SCAN. Grains about 1.7 times as thick changed the energy by at most 3%. Outside MoSi2, they changed the resistance by 4% in Cu and by under 2% in the rest. In six, 18 Å of each crystal in place of 11, and a finer sum over k-points, each changed the resistance by under 1%. MoSi2's changed by 7% with a longer slab and by 2% with a finer sum. Searches twice as long, from other seeds, changed the energy by at most 1.9% for eight boundaries in elemental metals and eight in compounds, but two of their resistances by 5 and 9%. For one boundary each in CoAl, RhAl, IrAl, NiSi and NiSi2, 22 Å of each crystal in place of 15 changed the resistance by at most 0.4%, though a crystal's potential had strayed by up to 0.5 eV. On 15 ordered grain boundaries in 11 conductors, 25 Å of each crystal in the slab changed the resistance by at most 0.5%. As a second code, SIESTA with TBtrans repeated 21 of our smaller general boundaries and faults in PBEsol, on the same structures and by the same formula. Of those, 9 had guests, and all were drawn at random. Our DFT code's whole resistance differed from SIESTA's by a median 0.9%, and by at most 19%.", "lab_check": "This method missed its lab check. As a share of what measured polycrystals show for each boundary crossed, which is itself uncertain by up to twofold, the median resistance of three to five clean general boundaries was about 110% in Al, 30% in Cu and 30% in Ni. Against less certain measurements it was about 110% in Ag, 50% in Au and 90% in Mo. In Zn the search gave too few boundaries to compare. Earlier studies by this method missed too, as real boundaries in bulk metals resisted more than the calculated ones. These energies haven't been compared with measurements.", "geometry": {"chosen": "At random, from the boundaries with unlike planes on the two sides that fit a small periodic cell, are turned by over 15° and lie over 10° from a symmetric one, leaving out those near Σ3 to Σ11. It stands for a general boundary, but isn't a draw from a real film's.", "lower grain": {"plane": "(5 -14 3)", "along_x": "[-1 -1 -3]"}, "upper grain": {"plane": "(-5 -13 6)", "along_x": "[-1 -1 -3]"}, "disorientation_deg": 40.5, "that_smallest_equivalent_rotation's_axis_from_the_boundary's_normal_deg": 90, "sigma": 23, "largest_strain_of_either_grain_in_the_plane_percent": 0.0, "r²SCAN_lattice_constants_A": [3.303, 3.303, 3.303]}, "doubts": ["Some of these results are doubtful; see the notes after them."], "energy_J_m2": {"r²SCAN": 1.16, "PBEsol": 1.26, "RPBE": 1.14}, "resistance": {"r²SCAN": {"specific_resistance_fOhm_m2": 0.782, "conductance_per_fOhm_m2": 0.7644, "perfect_crystal's_ballistic_conductance_per_fOhm_m2": {"lower grain": 1.91, "upper grain": 1.89}, "percent_of_channels_reflected": {"lower grain": 60.0, "upper grain": 59.6}, "percent_that_must_reflect_for_want_of_a_channel_at_the_same_wavevector_of_this_cell": {"lower grain": 3.0, "upper grain": 2.0}, "change_in_the_resistance_on_every_other_k_point_percent": 0.5}, "PBEsol": {"specific_resistance_fOhm_m2": 0.749, "conductance_per_fOhm_m2": 0.7876, "perfect_crystal's_ballistic_conductance_per_fOhm_m2": {"lower grain": 1.93, "upper grain": 1.91}, "percent_of_channels_reflected": {"lower grain": 59.2, "upper grain": 58.7}, "percent_that_must_reflect_for_want_of_a_channel_at_the_same_wavevector_of_this_cell": {"lower grain": 3.0, "upper grain": 2.0}, "change_in_the_resistance_on_every_other_k_point_percent": 0.7}, "LAK": {"specific_resistance_fOhm_m2": 0.818, "conductance_per_fOhm_m2": 0.7395, "perfect_crystal's_ballistic_conductance_per_fOhm_m2": {"lower grain": 1.88, "upper grain": 1.86}, "percent_of_channels_reflected": {"lower grain": 60.7, "upper grain": 60.3}, "percent_that_must_reflect_for_want_of_a_channel_at_the_same_wavevector_of_this_cell": {"lower grain": 3.0, "upper grain": 2.0}, "change_in_the_resistance_on_every_other_k_point_percent": 0.2}}, "its_range_across_methods_as_percent_of_their_mean": 8.9, "resistivity_that_one_such_boundary_across_a_line_every_10_nm_would_add_uOhm_cm": {"r²SCAN": 7.82, "PBEsol": 7.49, "LAK": 8.18}, "resistance_over_that_of_a_wall_that_scatters_every_electron_at_random": {"r²SCAN": 1.5, "PBEsol": 1.4, "LAK": 1.5}, "copper_by_the_same_methods": {"of": "the same boundary", "specific_resistance_fOhm_m2": {"r²SCAN": 0.198, "PBEsol": 0.197, "LAK": 0.201}, "this_one's_over_that": {"r²SCAN": 3.9, "PBEsol": 3.8, "LAK": 4.1}}, "another_form_of_this_boundary": {"about": "In r²SCAN, the highest form on which one of the searches ended, as the relaxation's mesh ranked them.", "energy_J_m2": 1.18, "specific_resistance_fOhm_m2": 0.674}, "the_boundary": {"about": "In r²SCAN, against the perfect crystal with as many atoms. An atom is disturbed if its dozen or so nearest neighbours lie, as a root mean square, over 0.29 Å from their places on either side.", "repeat's_area_A2": 165.5, "excess_volume_A3_per_A2": 0.17, "disturbed_atoms_per_nm2": 31.4, "thickness_of_their_layer_A": 6.1, "change_in_pairs_within_3.99_A_per_nm2": {"Nb–Nb": -3.6}, "shortest_distances_A": {"Nb–Nb": {"here": 2.53, "in_the_bulk": 2.86}}, "roomiest_hole's_distance_to_its_atoms_A": {"here": 2.17, "in_the_bulk": 1.85}}, "structure": {"repeat_in_the_plane_A": [[10.9562, 0.0, 0.0], [0.996, 15.1054, 0.0]], "lower_crystal": {"fills_the_heights_below_A": -0.109, "vectors_A": [[-5.4781, 0.0, 0.0], [-0.996, -15.1054, 0.0], [0.498, -5.4511, 0.2178]], "atoms_A": [["Nb", 3.735, 15.105, 0.0]]}, "atoms_between_A": [["Nb", 2.739, 0.0, 0.0], ["Nb", 8.217, 0.0, 0.0], ["Nb", 4.774, 4.254, 0.313], ["Nb", 10.252, 4.254, 0.313], ["Nb", 9.684, 9.606, 0.317], ["Nb", 4.205, 9.606, 0.317], ["Nb", 11.682, 13.821, 0.688], ["Nb", 6.204, 13.821, 0.688], ["Nb", 1.234, 8.379, 0.919], ["Nb", 6.712, 8.379, 0.919], ["Nb", 7.286, 3.008, 0.982], ["Nb", 1.808, 3.008, 0.982], ["Nb", 3.209, 12.56, 1.397], ["Nb", 8.687, 12.56, 1.397], ["Nb", 3.733, 7.149, 1.512], ["Nb", 9.211, 7.149, 1.512], ["Nb", 4.301, 1.732, 1.658], ["Nb", 9.779, 1.732, 1.658], ["Nb", 11.175, 11.277, 2.068], ["Nb", 5.697, 11.277, 2.068], ["Nb", 0.772, 5.926, 2.131], ["Nb", 6.25, 5.926, 2.131], ["Nb", 1.331, 0.47, 2.337], ["Nb", 6.809, 0.47, 2.336], ["Nb", 8.786, 4.659, 2.746], ["Nb", 3.308, 4.659, 2.746], ["Nb", 2.697, 10.013, 2.772], ["Nb", 8.175, 10.013, 2.772], ["Nb", 4.784, 14.28, 3.011], ["Nb", 10.262, 14.28, 3.011], ["Nb", 0.372, 3.451, 3.363], ["Nb", 5.85, 3.451, 3.363], ["Nb", 10.673, 8.772, 3.405], ["Nb", 5.195, 8.772, 3.405], ["Nb", 7.256, 13.008, 3.692], ["Nb", 1.778, 13.008, 3.692], ["Nb", 2.231, 7.562, 4.008], ["Nb", 7.709, 7.562, 4.008], ["Nb", 2.876, 2.184, 4.071], ["Nb", 8.354, 2.184, 4.071], ["Nb", 4.263, 11.698, 4.405], ["Nb", 9.742, 11.698, 4.406], ["Nb", 10.17, 6.347, 4.574], ["Nb", 4.692, 6.347, 4.574], ["Nb", 5.405, 0.997, 4.585], ["Nb", 10.883, 0.997, 4.585], ["Nb", 1.22, 10.444, 5.125], ["Nb", 6.698, 10.444, 5.125], ["Nb", 7.232, 5.138, 5.134], ["Nb", 1.754, 5.138, 5.134], ["Nb", 8.746, 14.843, 5.408], ["Nb", 3.268, 14.843, 5.408], ["Nb", 4.416, 3.902, 5.761], ["Nb", 9.894, 3.902, 5.761], ["Nb", 5.697, 13.564, 5.918], ["Nb", 11.175, 13.564, 5.918], ["Nb", 3.531, 9.198, 6.003], ["Nb", 9.009, 9.198, 6.003], ["Nb", 11.422, 7.913, 6.39], ["Nb", 5.944, 7.913, 6.39], ["Nb", 8.401, 12.227, 6.568], ["Nb", 2.923, 12.227, 6.568], ["Nb", 1.527, 2.921, 6.625], ["Nb", 7.005, 2.921, 6.625], ["Nb", 4.548, 1.148, 7.023], ["Nb", 10.027, 1.148, 7.023], ["Nb", 3.158, 6.385, 7.064], ["Nb", 8.636, 6.385, 7.064], ["Nb", 5.517, 10.862, 7.501], ["Nb", 10.995, 10.862, 7.501], ["Nb", 11.251, 5.613, 8.005], ["Nb", 5.773, 5.613, 8.005], ["Nb", 7.523, 0.758, 8.15], ["Nb", 2.045, 0.758, 8.15], ["Nb", 1.414, 13.47, 8.293], ["Nb", 6.893, 13.47, 8.293], ["Nb", 3.745, 3.36, 8.338], ["Nb", 9.223, 3.36, 8.338], ["Nb", 1.712, 8.416, 8.535], ["Nb", 7.19, 8.416, 8.535], ["Nb", 2.956, 10.823, 8.942], ["Nb", 8.434, 10.823, 8.942], ["Nb", 4.243, 13.197, 9.206], ["Nb", 9.721, 13.197, 9.206], ["Nb", 4.286, 7.94, 9.382], ["Nb", 9.764, 7.94, 9.382], ["Nb", 6.291, 2.892, 9.535], ["Nb", 0.813, 2.892, 9.535], ["Nb", 2.527, 5.409, 9.641], ["Nb", 8.005, 5.409, 9.641], ["Nb", 4.741, 0.516, 9.66], ["Nb", 10.219, 0.516, 9.66], ["Nb", 5.543, 10.307, 10.204], ["Nb", 11.022, 10.307, 10.204], ["Nb", 1.393, 12.663, 10.732], ["Nb", 6.871, 12.663, 10.732], ["Nb", 1.815, -0.01, 10.861], ["Nb", 7.293, -0.01, 10.861], ["Nb", 10.455, 4.891, 10.874], ["Nb", 4.977, 4.891, 10.874], ["Nb", 3.308, 2.457, 10.906], ["Nb", 8.786, 2.457, 10.906], ["Nb", 1.047, 7.278, 11.024], ["Nb", 6.525, 7.278, 11.024], ["Nb", 8.053, 9.661, 11.387], ["Nb", 2.575, 9.661, 11.387], ["Nb", 3.909, 12.137, 11.849], ["Nb", 9.387, 12.137, 11.849], ["Nb", 5.327, 14.599, 12.184], ["Nb", 10.805, 14.599, 12.184], ["Nb", 0.401, 1.956, 12.265], ["Nb", 5.879, 1.956, 12.265], ["Nb", 7.449, 4.389, 12.27], ["Nb", 1.971, 4.389, 12.27], ["Nb", 9.027, 6.764, 12.339], ["Nb", 3.549, 6.764, 12.339], ["Nb", 10.5, 9.122, 12.644], ["Nb", 5.021, 9.122, 12.644], ["Nb", 6.433, 11.57, 13.111], ["Nb", 0.955, 11.57, 13.111], ["Nb", 2.407, 14.115, 13.448], ["Nb", 7.885, 14.115, 13.448], ["Nb", 8.398, 1.464, 13.605], ["Nb", 2.92, 1.464, 13.605], ["Nb", 4.464, 3.866, 13.652], ["Nb", 9.942, 3.866, 13.652], ["Nb", 0.532, 6.22, 13.714], ["Nb", 6.01, 6.22, 13.714], ["Nb", 7.509, 8.592, 13.947], ["Nb", 2.031, 8.592, 13.947], ["Nb", 3.49, 11.053, 14.31], ["Nb", 8.968, 11.053, 14.31], ["Nb", 10.406, 13.578, 14.702], ["Nb", 4.928, 13.578, 14.702], ["Nb", 10.9, 0.948, 14.938], ["Nb", 5.422, 0.948, 14.938], ["Nb", 6.951, 3.322, 15.016], ["Nb", 1.473, 3.322, 15.016], ["Nb", 3.021, 5.673, 15.106], ["Nb", 8.499, 5.673, 15.106], ["Nb", 10.017, 8.057, 15.232], ["Nb", 4.539, 8.057, 15.232], ["Nb", 11.484, 10.532, 15.57], ["Nb", 6.006, 10.532, 15.57]], "upper_crystal": {"fills_the_heights_above_A": 15.748, "vectors_A": [[-5.4781, 0.0, 0.0], [-0.996, -15.1054, 0.0], [1.494, 2.43, 0.2178]], "atoms_A": [["Nb", 1.006, -2.101, 15.857]]}}, "notes_on_the_results": {"doubts": ["Atoms in the middle between the two boundaries lie up to 0.2 Å from the crystal's sites, so the junction is strained where it meets the perfect crystals, and a longer cell may give other values.", "In r²SCAN another form, within 0.01 J/m² of this one, resists 14% less."]}, "run_times": ["r²SCAN relaxation of the bulk, in our DFT code (1 atoms): 9 s on one H100.", "search for the boundary's low forms, on the learned potentials NEP89, PET-MAD-XS and PET-MAD, 3 runs: 2,322 to 2,439 s each on 32 vCPUs (AMD EPYC).", "r²SCAN relaxation of a form of the boundary, in our DFT code, 5 runs (286 to 290 atoms): 22 to 33 s each on one H100.", "r²SCAN single points of the grains' perfect crystals, in our DFT code, 2 runs (1 atoms): 11 to 13 s each on one H100.", "r²SCAN single point of the bicrystal, in our DFT code, 2 runs (286 to 290 atoms): 141 to 159 s each on one H100.", "PBEsol relaxation of the bulk, in our DFT code (1 atoms): 9 s on one H100.", "PBEsol single point of the bicrystal, in our DFT code (286 atoms): 73 s on one H100.", "PBEsol single points of the grains' perfect crystals, in our DFT code (1 atoms): 14 s on one H100.", "RPBE relaxation of the bulk, in our DFT code (1 atoms): 9 s on one H100.", "RPBE single point of the bicrystal, in our DFT code (286 atoms): 79 s on one H100.", "RPBE single points of the grains' perfect crystals, in our DFT code (1 atoms): 12 s on one H100.", "r²SCAN transmission in our DFT code, 2 runs (420 to 422 atoms): 340 to 346 s each on one H100.", "PBEsol transmission in our DFT code (420 atoms): 335 s on one H100.", "LAK transmission in our DFT code (420 atoms): 1,076 s on one H100."]}